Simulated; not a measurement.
{"formula": "Ca2Au4Ga3Sn", "space_group": "P-4m2", "property": "Mössbauer parameters", "of": {"nucleus": "119Sn"}, "method": {"name": "r²SCAN", "program": "dft", "known_error": "In our tests its isomer shifts missed 27 measured ones by 0.12 mm/s on average, and its splittings were typically a quarter off, and too large for tin(II)."}, "notes": ["The parameters are for atoms at rest. Velocities are for the γ ray of 23.87 keV. The splitting has the sign of eQVzz, for the excited level's tabulated quadrupole moment Q of −132 mb (Stone, IAEA, INDC(NDS)-0833, 2021).", "The isomer shift is against CaSnO₃ or SnO₂, from the density at the nucleus by a straight line that is fitted to the measured shifts of 27 sites. How well it ranks similar crystals hasn't been tested.", "Spin–orbit coupling is left out, which can move the gradients at and beside Au and Sn. In our tests it moved some heavy elements' by next to nothing, and Bi's in Bi₂Se₃ by over half."], "structure": {"cell": {"a": 4.417, "c": 10.877}, "sites": [["Ca", "2g", 0, 0.5, 0.2387], ["Au", "1a", 0, 0, 0], ["Au", "1b", 0.5, 0.5, 0], ["Au", "2g", 0, 0.5, 0.6486], ["Ga", "1c", 0.5, 0.5, 0.5], ["Ga", "2g", 0, 0.5, 0.8771], ["Sn", "1d", 0, 0, 0.5]], "relaxed_in": "r²SCAN", "starting_structure": "a calculated one from the Alexandria database"}, "values": {"sites": {"Sn": {"isomer_shift_mm_per_s": 1.92, "quadrupole_splitting_mm_per_s": 0.74, "Vzz_1e21_V_per_m2": -8.92, "asymmetry": 0, "Vzz_axis": "along c"}}}, "ground_state": {"method": "r²SCAN", "program": "dft", "energy_above_hull_meV_per_atom": 16, "magnetic_order": "none"}, "notes_on_the_results": {"notes": ["By Löwdin's projections, Sn's valence shell holds 1.45 s and 2.87 p electrons, of which the p orbital along the axis of Vzz holds 1.10 electrons, and the two across it 0.89 each on average. These counts move charge from anions to cations, so they compare only between sites with like neighbours, and to about 0.03 electron. In our tests such counts followed large changes of a gradient, but not always those of about 10%. In a few test crystals an s electron was worth about +3.6 mm/s of shift, and a p electron −0.4."]}, "run_times": {"this_property": ["r²SCAN single point with electric field gradients (10 atoms, 1,960 k-points): 30 s on 16 vCPUs (AMD EPYC).", "r²SCAN single point with electric field gradients (10 atoms, 800 k-points): 51 s on 4 vCPUs (AMD EPYC).", "r²SCAN single point (10 atoms, 384 k-points): 43 s on 4 vCPUs (AMD EPYC).", "Together these used 14 vCPU-minutes."]}}